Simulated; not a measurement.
{"formula": "ScZr", "space_group": "Pmmn", "property": "plasma frequency and Fermi velocity", "method": {"name": "r²SCAN", "program": "The DFT code and BoltzTraP2 26.3.1", "known_error": "In our tests on 28 metals, its plasma frequencies missed the measured ones by 13% in the median and were mostly too high, most of all in the magnets Fe and FeSn, at 1.7 and 2.6 times the measured."}, "notes": ["BoltzTraP2 interpolated the bands from 2358 irreducible k-points. The sums over the Fermi surface are at 300 K, without spin–orbit coupling. The plasma frequency is Drude's, unscreened. All electrons are taken to have one mean free path λ, which isn't calculated. Correlations that make electrons heavier are left out."], "caution": "The crystal's structure or ground state is in some doubt; see the notes after the results.", "structure": {"origin_choice": 2, "cell": {"a": 3.257, "b": 5.085, "c": 5.789}, "sites": [["Sc", "2a", 0.25, 0.25, 0.0932], ["Zr", "2b", 0.25, 0.75, 0.4194]], "relaxed_in": "r²SCAN", "starting_structure": "a calculated one from the Open Quantum Materials Database"}, "values": {"plasma_frequency_eV": 3.27, "rms_fermi_velocity_1e5_m_per_s": 2.69, "resistivity_times_mean_free_path_1e-16_ohm_m2": 13.4, "lowest_plasma_frequency_eV": 2.83, "highest_plasma_frequency_eV": 3.64, "resistivity_times_mean_free_path_along_best_axis_1e-16_ohm_m2": 10.9, "resistivity_times_mean_free_path_along_worst_axis_1e-16_ohm_m2": 19.0}, "ground_state": {"method": "r²SCAN", "program": "dft", "energy_above_hull_meV_per_atom": 20, "magnetic_order": "none"}, "notes_on_the_results": {"notes": ["The plasma frequency is 3.64 eV along b, 3.29 along a and 2.83 along c, with a root mean square of 3.27. On their own k-mesh, these sums have 1.36 states per eV and atom at the Fermi level.", "The resistivity times λ is 10.9 × 10⁻¹⁶ Ω m² along b, 12.6 along a and 19.0 along c, with a harmonic mean of 13.4.", "The remaining notes are on the crystal's structure and ground state.", "Another structure of this formula, one from OQMD in space group C2/m, lies 6 meV per atom below the crystal."]}, "run_times": {"this_property": ["r²SCAN single point with band energies, 5 runs (4 atoms, 450 k-points): from 9 s (bands at 140 k-points) to 28 s (bands at 320 k-points) on 4 vCPUs (Intel Xeon), summing to 83 s.", "r²SCAN single point with band energies, 2 runs (4 atoms, 450 k-points): 8 s (bands at 882 k-points) and 9 s (bands at 2,358 k-points) on 16 vCPUs (AMD EPYC).", "BoltzTraP2, band interpolation and Boltzmann transport, 4 runs (4 atoms, 6 bands): from 5 s (140 irreducible k-points) to 45 s (2,358 irreducible k-points) on 4 vCPUs (AMD EPYC), summing to 61 s.", "Together these used 14 vCPU-minutes."]}}